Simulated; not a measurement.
{"formula": "RbGaH2AsO4F3", "space_group": "C2/c", "property": "lattice thermal conductivity", "of": {"temperature_K": 600}, "method": {"name": "the phonons' Boltzmann equation with three-phonon, four-phonon and isotope scattering, and wave-like tunnelling between branches, on forces from r²SCAN", "program": "The DFT code, phono3py 4.13 and FourPhonon 1.3, with our own scripts for the force constants", "known_error": "In our tests near 300 K, some in PBEsol, crystals that were too anharmonic for this method or had imaginary modes came out at 0.3 to 4 times the measured value."}, "notes": ["The crystal is taken as perfectly ordered, and any mixing of its elements on one kind of site, as in a solid solution, would usually lower the conductivity, and greatly if their masses differ widely.", "An element's sites are numbered in the order in which the structure lists them.", "Wavevectors q are in the reciprocal axes of the conventional cell.", "The remaining notes are on the crystal's structure and ground state.", "The gap in r²SCAN is typically 20 to 30% too narrow, by our tests."], "caution": "Some of these results are doubtful; see the notes after them.", "structure": {"cell": {"a": 11.887, "b": 8.628, "c": 7.281, "beta": 120.76}, "sites": [["Rb", "4c", 0.25, 0.25, 0], ["Ga", "4a", 0, 0, 0], ["H", "8f", 0.2014, 0.4123, 0.4188], ["As", "4e", 0, 0.3022, 0.25], ["O", "8f", 0.0645, 0.2001, 0.132], ["O", "8f", 0.1214, 0.4236, 0.4286], ["F", "4e", 0, 0.9173, 0.25], ["F", "8f", 0.1735, 0.0661, 0.6095]], "relaxed_in": "r²SCAN", "starting_structure": "a calculated one from the Materials Cloud three-dimensional crystals database, as copied in the data set Massive Atomic Diversity"}, "values": {"conductivity_W_per_m_K": null}, "ground_state": {"method": "r²SCAN", "program": "dft", "energy_above_hull_meV_per_atom": 0, "magnetic_order": "none"}, "notes_on_the_results": {"notes": ["The conductivity isn't settled, since the calculation gives its phonons a mean width of 29.2% of their frequencies, counting none as over 100%, which is too wide for the method, whose limit is 8%. That width may be the method's error, since the crystal has stiff bonds, with phonons up to 3284 cm⁻¹, and where such bonds swing, as in a molecular ion, this method can overstate four-phonon scattering. Without four-phonon scattering, whose calculated rates are unsure once they are so high, the mean width would be 7.7%. The fitted force constants give no imaginary phonon.", "The solution itself came to 1.12 W/(m K), as a mean over directions. That and the figures below may be far off, and count as no values. In our tests, crystals that were too anharmonic mostly came out at 0.4 to 0.9 times their measured conductivities, but CuI at 4 times. The force constants were fitted to the forces in 70 randomly displaced supercells, with Born charges found by perturbation theory with r²SCAN.", "By direction, the solution came to 1.95 W/(m K) along a, 0.72 along b and 1.06 along c, and its principal values are 0.70, 0.72 and 1.95. The lowest lies 2° from the normal to a and b.", "The heat capacity is 2.63 MJ/(m³ K). In displacements as large as classical thermal motion's, the cubic forces are 26% of the harmonic ones. The strongest bonds set that figure, which says little of a loosely held atom. Over all the modes, most of which carry little heat, the phonons' widths are on average 29.2% of their frequencies, and would be 7.7% without four-phonon scattering. Four-phonon collisions make 55% of the scattering of those that carry the heat.", "Half of the heat is carried by phonons below 80 cm⁻¹, and nine tenths below 384, in a spectrum that reaches 3284 and whose widest gap runs from 1229 to 3200. Half is carried by free paths of over 0.37 nm, in modes that hold 3.3% of the heat capacity. Half is carried by phonons that are faster than 1.5 km/s, and half by those that live longer than 0.23 ps. These medians follow whichever modes still carry the heat, so more scattering can raise them. Those figures are of the mean over directions. In the worst one, half of the heat is carried by modes that hold 2.0% of the heat capacity, and the carriers' velocities have a median component that way of 1.2 km/s, and their lifetimes a median of 0.23 ps. In the best, those are 2.1%, 1.3 km/s and 0.22 ps.", "By frequency, in steps of 50 cm⁻¹ from zero, the shares of the heat are 38, 15, 7, 7, 7, 7, 6, 4, 2 and 3%, with 4% above 500. By branch, counted from the lowest at each wavevector, the first 6 carry 10, 15, 5, 3, 15 and 2%, and the other 66 together 51%.", "These are the 8 modes with the largest shares of the heat on this mesh of 210 wavevectors, each with its number of equivalent wavevectors, its frequency, speed and lifetime, and their joint share: branch 5 at q = (1/3, 0, 0), ×2, 48 cm⁻¹, 4.1 km/s, 1.4 ps, 3.9%; branch 2 at q = (0, 0, 1/7), ×2, 16 cm⁻¹, 2.1 km/s, 6.5 ps, 3.9%; branch 2 at q = (0, 1/5, 0), ×2, 17 cm⁻¹, 2.1 km/s, 4.1 ps, 2.7%; branch 5 at q = (1/3, 0, −1/7), ×2, 49 cm⁻¹, 4.7 km/s, 0.57 ps, 2.4%; branch 2 at q = (0, 1/5, 1/7), ×4, 26 cm⁻¹, 2.4 km/s, 1.3 ps, 1.9%; branch 5 at q = (1/3, 1/5, 0), ×4, 52 cm⁻¹, 3.2 km/s, 0.64 ps, 1.8%; branch 3 at q = (0, 1/5, 0), ×2, 26 cm⁻¹, 3.1 km/s, 1.1 ps, 1.6%; branch 2 at q = (1/3, 0, 0), ×2, 26 cm⁻¹, 2.2 km/s, 1.7 ps, 1.5%. The modes nearest Γ also stand for the longer waves that the mesh misses, so their shares, and those of the lowest frequencies, depend on the mesh. The four-phonon rates are sampled at random, so the lifetime and share of a mode that is scattered mostly that way can be far off.", "It would be 22% higher without four-phonon scattering, the same with one isotope of each element, and the same by relaxation times. Tunnelling between modes gives 88% of it, or 0.98 W/(m K), which is left out of the shares of the heat above. In grains of 100 nm, whose walls scatter every phonon, it is 1.12 W/(m K), or 100% as much. That includes 0.98 W/(m K) of tunnelling, which was calculated again with the walls' scattering added to the modes' widths. Of the heat in those grains, tunnelling aside, half is carried below 85 cm⁻¹ and nine tenths below 389, and the lowest three branches carry 29%. With tunnelling, the conductivity within such a grain is 1.95 W/(m K) along a, 0.72 along b and 1.05 along c. Tunnelling isn't calculated again for the mean values without four-phonon scattering and with one isotope of each element, but is held at 0.98 W/(m K).", "By the fitted force constants, the lowest optical mode at Γ is 27 cm⁻¹, with 59% of its kinetic energy on Rb and 27% on O (26% on O2); and the lowest mode of the waves that double the cell, at q = (1/2, 1/2, 0), is 27 cm⁻¹, with 34% of its kinetic energy on Rb, 19% on Ga, 17% on As, 15% on F and 15% on O. Under 40 cm⁻¹ the fit can be off by tens of cm⁻¹, and can hide a weak instability. A mode can be low because its atoms are heavy, so these shares needn't show which atom is held most loosely.", "At 600 K its phonons are strongly damped. Heat then also shifts their frequencies, which is left out, and can change the value by a third or more. The widths and the four-phonon share may be too high, and the conductivity too low, since the crystal has stiff bonds, with phonons up to 3284 cm⁻¹, and where such bonds swing, as in a molecular ion, this method can overstate four-phonon scattering. Hydrogen's zero-point motion is large, and its effect on the force constants is left out. In our test, r²SCAN gave LiH 1.5 times its measured conductivity, and NaH 3 times a pressed pellet's.", "A separate calculation of its harmonic spectrum, by frozen waves, found no imaginary mode at its own wavevectors."]}, "run_times": {"this_property": ["Drawing of randomly displaced supercells: 2 s on 4 vCPUs (Intel Xeon).", "r²SCAN single point, 74 runs: from 6 s (72 atoms, 4 k-points) to 31 s (120 atoms, 2×2×2 k-mesh) on 16 vCPUs (AMD EPYC), summing to 14 min.", "r²SCAN DFPT permittivity and Born charges with their ground state (24 atoms, 36 k-points, further k-points of its own for the field's response): 23 s on 16 vCPUs (AMD EPYC).", "phono3py and FourPhonon, phonon Boltzmann transport with three-phonon scattering and randomly sampled four-phonon processes, after a fit of force constants to given forces (24 atoms, 210 three-phonon q-points): 5.4 min on 16 vCPUs (AMD EPYC).", "Together these used 5.4 vCPU-hours."]}}